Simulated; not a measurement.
{"formula": "LaPt3Ge", "space_group": "Cmcm", "property": "electric field gradients and quadrupole couplings", "method": {"name": "r²SCAN", "program": "dft", "known_error": "These runs use's own PAW data, which differ from the ground state's."}, "notes": ["The gradients are for atoms at rest. Vzz is the tensor's principal value of largest size. A coupling is the size of eQVzz/h, for the isotope's tabulated quadrupole moment Q (Stone, IAEA, INDC(NDS)-0833, 2021). A site's number counts its element's sites in the structure's order.", "Spin–orbit coupling is left out, which can move the gradients at and beside Pt. In our tests it moved some heavy elements' by next to nothing, and Bi's in Bi₂Se₃ by over half."], "caution": "Some of these results are doubtful; see the notes after them.", "structure": {"cell": {"a": 6.389, "b": 10.587, "c": 5.726}, "sites": [["La", "4c", 0, 0.2411, 0.25], ["Pt", "4c", 0, 0.6863, 0.25], ["Pt", "8e", 0.2851, 0, 0], ["Ge", "4c", 0, 0.9128, 0.25]], "relaxed_in": "r²SCAN", "starting_structure": "a guess, made by putting other elements into another crystal's structure, and relaxing or resizing it with learned potentials"}, "values": {"sites": {"La": {"Vzz_1e21_V_per_m2": -0.99, "asymmetry": 0.5, "isotope": "139La", "quadrupole_coupling_size_MHz": 4.92, "highest_NQR_line_MHz": 1.03}, "Pt1": {"Vzz_1e21_V_per_m2": -27.8, "asymmetry": 0.81, "Vzz_axis": "along b (towards a neighbouring Ge)"}, "Pt2": {"Vzz_1e21_V_per_m2": 17.4, "asymmetry": 0.4, "Vzz_axis": "at 60° to its shortest bond (to Ge)"}, "Ge": {"Vzz_1e21_V_per_m2": 6.58, "asymmetry": 0.57, "isotope": "73Ge", "quadrupole_coupling_size_MHz": 31.2, "highest_NQR_line_MHz": 5.06}}}, "ground_state": {"method": "r²SCAN", "program": "dft", "energy_above_hull_meV_per_atom": 0, "magnetic_order": "none"}, "notes_on_the_results": {"notes": ["By Löwdin's projections in the DFT code, Pt1's d orbitals hold 9.01 electrons, and dxy + dx²−y² − (dxz + dyz)/2 − dz² is +0.11, with z along the axis of Vzz; Pt2's d orbitals hold 9.02 electrons, and dxy + dx²−y² − (dxz + dyz)/2 − dz² is −0.09, with z along the axis of Vzz. These counts move charge from anions to cations, so they compare only between sites with like neighbours, and to about 0.03 electron. A positive imbalance makes Vzz more positive, but uneven p orbitals, which aren't counted, often outweigh it.", "The gradient at Pt1 and Pt2 is what is left of large parts that cancel.", "At La and Ge, a coarser mesh of k-points may change the gradient by up to a quarter, or by 0.04 × 10²¹ V/m² where it is small.", "We haven't compared a gradient at Pt1 and Pt2 with measurement, so the known error doesn't cover it.", "Where the asymmetry is near 1, Vzz's sign and axis say little."]}, "run_times": {"this_property": ["r²SCAN single point with electric field gradients (10 atoms, 2,112 k-points): 61 s on 16 vCPUs (Intel Xeon).", "r²SCAN single point with electric field gradients on a coarser k-mesh as a check (10 atoms, 1,024 k-points): 2.8 min on 4 vCPUs (Intel Xeon).", "r²SCAN single point (10 atoms, 504 k-points): 48 s on 4 vCPUs (AMD EPYC).", "Together these used 31 vCPU-minutes."]}}